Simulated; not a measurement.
{"guest": "I", "face": "Ru(10-15)", "about": "I in place of Ru, from the face inwards. That bears on whether it gathers at the face of a growing film of Ru, or is buried in it. The face was cut from the crystal with a = 2.71, c = 4.28 Å. It has narrow (0001) terraces, between steps of both close-packed sorts.", "method": "Plane-wave PAW DFT in VASP 6.6.1, with its usual datasets at 450 eV. rev-vdW-DF2 made the structures, from the proposals of the learned potential PET-MAD. RPBE, BEEF-vdW and r²SCAN+rVV10 are single points on those, with all lengths scaled to each one's own lattice. The face is an ideal one, in a small cell with no other defect, and energies are electronic unless they say otherwise. The slab is Ru78, 9.6 Å thick with its lowest 21 atoms held, in a cell of 1.01 nm² by 23.3 Å. Its k-mesh is 2×3 shifted for structures and 3×4 shifted for energies, which are extrapolated from a Gaussian smearing of 0.2 eV, and have a dipole correction. The slab's runs have no spin, and each state was tested for a magnet from one start in rev-vdW-DF2. Against rev-vdW-DF2's, lengths are +0.9% in RPBE, +0.8% in BEEF-vdW, -0.3% in r²SCAN+rVV10. The guest is counted from HI less ½ H2, in the gas, and the atom that it replaces from solid Ru.", "search": "One Ru atom was replaced in each of 4 of its planes. At each site, PET-MAD relaxed 32 starts up to 1.5 Å off the site, and DFT the lowest one or two that stayed within 2.4 Å of it and left the other atoms on theirs. Any structure in which whole planes of the film had slid was set aside, even if lower, since these values are for the unfaulted film. The guest may be lower between the atoms, on top of the face, or where a neighbour has filled the site, none of which is sought here, and nor is any barrier.", "known_errors": ["Our check against measurements, mostly quoted ones, had only lone atoms in pure metals, with no halogen and only two on a lattice site. It added the interstitials' zero-point energies. For the deepest H's energy against the enthalpy of solution in the bulk, in 14 cases (H), rev-vdW-DF2 was off by a mean 0.11 eV (24% of their mean size), and by 21% in the changes between them, which met our mark. The first figure is 42% in RPBE, 52% in BEEF-vdW and 23% in r²SCAN+rVV10. For the face's state against the deepest, beside the enthalpy of segregation, in 15 cases (C, S, Si and H), rev-vdW-DF2 was off by a mean 0.29 eV (23% of their mean size), and by 56% in the changes between them, which missed our mark. The first figure is 25% in RPBE, 25% in BEEF-vdW and 30% in r²SCAN+rVV10. Those on a lattice site were off by 0.70 eV (50%) and 0.75 eV (79%), against measurements that we had marked beforehand as weak.", "In random samples, the differences between a case's states and tops moved by a mean 0.01 eV (1% of their mean size) and at most 0.10 eV, in 174 cases, with two more k-points each way in rev-vdW-DF2. Lone atoms' formation energies then moved by a mean 0.01 eV (1% of their mean size) and at most 0.14 eV, in 171 cases. The Bader charges' grid wasn't tested.", "Our DFT code, a second code with its own datasets, differed on the energies between states and tops by a mean 0.02 eV (1% of their mean size) and at most 0.14 eV, in 122 cases, and in r²SCAN+rVV10 by a mean 0.02 eV (1% of their mean size) and at most 0.15 eV, in 122 cases. It didn't repeat the formation energies.", "On lattice sites, a larger slab moved those differences in rev-vdW-DF2 by a mean 0.11 eV (13% of their mean size) and at most 0.53 eV, in 18 cases, and the formation energies by a mean 0.09 eV (5% of their mean size) and at most 0.59 eV, in 20 cases.", "Between the atoms, a larger slab moved those differences in rev-vdW-DF2 by a mean 0.08 eV (4% of their mean size) and at most 0.37 eV, in 9 cases, and the formation energies by a mean 0.05 eV (4% of their mean size) and at most 0.20 eV, in 9 cases.", "With three times the starts, on the same potential, 1 of 119 states and 1 of 15 tops were new or over 0.05 eV lower."], "sites": [{"site_under_the_outermost_atoms_Å": 0.0, "the_guest_lies": "beside or over the vacancy, rather than in it", "formation_energy_eV": {"rev-vdW-DF2": -2.11, "RPBE": -1.43, "BEEF-vdW": -1.85, "r²SCAN+rVV10": -2.21, "range": "0.78 eV, 41% of their mean size", "signs": "agree"}, "energy_over_that_at_3.9_Å_eV": {"rev-vdW-DF2": -5.6, "RPBE": -5.53, "BEEF-vdW": -5.45, "r²SCAN+rVV10": -6.02, "range": "0.57 eV, 10% of their mean size", "signs": "agree"}, "in_rev-vdW-DF2": {"move_off_the_site_Å": 1.34, "height_over_the_clean_face's_outermost_atoms_Å": 1.15, "nearest_neighbours_Å": {"Ru": [2.79, 2.79, 3.08, 3.08]}, "bader_charge_e": -0.2, "largest_move_of_a_film_atom_Å": 0.1, "it_and_its_neighbours_Å": "I 0.00 0.00 1.15; Ru 1.64 -1.23 -0.74; Ru 1.34 1.56 -0.74; Ru -0.40 -2.83 0.02; Ru -1.00 2.69 0.02"}}, {"site_under_the_outermost_atoms_Å": 0.8, "outcome": "No minimum was found with the guest on that site. DFT's starts ended 4 with the guest over 2.4 Å from the site."}, {"site_under_the_outermost_atoms_Å": 2.3, "the_guest_lies": "in the site", "formation_energy_eV": {"rev-vdW-DF2": 3.28, "RPBE": 3.9, "BEEF-vdW": 3.36, "r²SCAN+rVV10": 3.53, "range": "0.62 eV, 18% of their mean size", "signs": "agree"}, "energy_over_that_at_3.9_Å_eV": {"rev-vdW-DF2": -0.21, "RPBE": -0.21, "BEEF-vdW": -0.24, "r²SCAN+rVV10": -0.28, "range": "0.07 eV, 30% of their mean size", "signs": "agree"}, "in_rev-vdW-DF2": {"move_off_the_site_Å": 0.08, "height_over_the_clean_face's_outermost_atoms_Å": -2.21, "nearest_neighbours_Å": {"Ru": [2.63, 2.63, 2.67, 2.74, 2.74, 2.79, 2.79, 2.8, 2.81, 2.81, 2.84, 2.84]}, "bader_charge_e": 0.2, "largest_move_of_a_film_atom_Å": 0.19, "it_and_its_neighbours_Å": "I 0.00 0.00 -2.21; Ru -0.16 1.47 -0.04; Ru 0.16 -1.47 -0.04; Ru 2.26 0.24 -0.82; Ru -1.33 -1.53 -4.06; Ru -1.62 1.21 -4.06; Ru -0.28 2.78 -2.28; Ru 0.32 -2.77 -2.28; Ru 2.11 1.63 -3.09; Ru 2.41 -1.15 -3.09; Ru 0.77 0.08 -4.92; Ru -2.13 -1.66 -1.32; Ru -2.44 1.16 -1.32"}}, {"site_under_the_outermost_atoms_Å": 3.9, "the_guest_lies": "in the site", "formation_energy_eV": {"rev-vdW-DF2": 3.49, "RPBE": 4.1, "BEEF-vdW": 3.6, "r²SCAN+rVV10": 3.81, "range": "0.61 eV, 16% of their mean size", "signs": "agree"}, "in_rev-vdW-DF2": {"move_off_the_site_Å": 0.07, "height_over_the_clean_face's_outermost_atoms_Å": -3.81, "nearest_neighbours_Å": {"Ru": [2.71, 2.74, 2.74, 2.76, 2.77, 2.78, 2.78, 2.79, 2.79, 2.8, 2.8, 2.81]}, "bader_charge_e": 0.13, "largest_move_of_a_film_atom_Å": 0.18, "it_and_its_neighbours_Å": "I 0.00 0.00 -3.81; Ru 2.26 0.25 -2.33; Ru -1.65 1.20 -5.65; Ru -1.35 -1.53 -5.65; Ru -2.11 -1.61 -3.05; Ru -2.41 1.12 -3.05; Ru -0.17 1.38 -1.41; Ru 0.13 -1.38 -1.40; Ru 0.29 -2.77 -3.85; Ru -0.31 2.78 -3.86; Ru 2.10 1.63 -4.68; Ru 2.40 -1.14 -4.68; Ru 0.75 0.08 -6.52"}}], "doubts": ["Some of these results are doubtful; see the notes after them."], "notes_on_the_results": {"doubts": ["The state at 2.3 Å isn't the lowest that was found. A structure with one of the film's atoms moved by over 1.5 Å lies 5.42 eV lower, in rev-vdW-DF2 on the structures' mesh, and such structures weren't sought for themselves."]}, "run_times": ["rev-vdW-DF2 single points on a crystal at several volumes in VASP (2 atoms): 370 s on 16 vCPUs (AMD EPYC).", "RPBE single points on a crystal at several volumes in VASP (2 atoms): 45 s on 16 vCPUs (AMD EPYC).", "BEEF-vdW single points on a crystal at several volumes in VASP (2 atoms): 384 s on 16 vCPUs (AMD EPYC).", "r²SCAN+rVV10 single points on a crystal at several volumes in VASP (2 atoms): 132 s on 16 vCPUs (AMD EPYC).", "a search with the learned potential PET-MAD, 5 runs (78 atoms): 61 to 146 s each on 16 vCPUs (AMD EPYC).", "rev-vdW-DF2 relaxation of a slab in VASP, with the learned potential PET-MAD choosing the steps, 11 runs (78 atoms): 1,922 to 7,245 s each on 16 vCPUs (AMD EPYC, Intel Xeon).", "rev-vdW-DF2 single point on a slab in VASP, with Bader's charges by critic2, 4 runs (78 atoms): 1,188 to 3,181 s each on 16 vCPUs (AMD EPYC).", "RPBE, BEEF-vdW and r²SCAN+rVV10 single points on a slab in VASP, 4 runs (78 atoms): 8,723 to 10,517 s each on 16 vCPUs (AMD EPYC, Intel Xeon).", "rev-vdW-DF2 test for spin in VASP, 4 runs (78 atoms): 2,540 to 5,096 s each on 16 vCPUs (AMD EPYC).", "rev-vdW-DF2 relaxation of a molecule, and its single points in four functionals, in VASP, 2 runs (2 atoms): 132 to 291 s each on 16 vCPUs (AMD EPYC, Intel Xeon)."]}